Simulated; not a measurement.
{"title": "Ga dissolved in TiC", "series": ["Ga in conducting carbides, between the sites", "Ga in conducting carbides, on a metal's site", "Ga in conducting carbides, on a non-metal's site", "Guests in TiC, between the sites", "Guests in TiC, on the C site", "Guests in TiC, on the Ti site"], "method": "Plane-wave PAW DFT in our DFT code, in a neutral periodic cell of the ideal crystal, of fixed size, at 0 K, with no zero-point energy or spin–orbit coupling. The learned potential PET-OMat-S 1.0 proposed starting structures, and gives none of the values. r²SCAN relaxed them with quicker settings: a 2×2×2 k-mesh, a smearing of 0.2 eV, coarser grids, larger cores for a host's late metals, and plane waves that fade out around 390 eV. r²SCAN's energies are single points at those structures, on a 6×6×6 mesh (interpolated from a coarser one) with that cutoff at 390 eV and a search for lower electronic and magnetic states, and are extrapolated from a smearing of 0.1 eV to none. PBEsol, RPBE and optB86b-vdW gave single points on the coarse mesh, with spin only where r²SCAN has moments and with those structures stretched to each one's own lattice, and take r²SCAN's correction for the mesh.", "definitions": "A solution energy is that of putting one guest atom in the crystal, and is positive where that costs energy. The guest comes from orthorhombic (α) Ga. A removed host atom goes to a reservoir at either of two limits. Each is where the host meets that pure element (hexagonal close-packed Ti; diamond) or, if that comes first, where the other element's vacancies cost nothing. Each method has its own limits, which are named as in r²SCAN. These are outer bounds, which ignore antisites, the host's other compounds and any that the guest would form. A relaxation volume is by how much the defect would swell a free crystal, from the cell's pressure. The strain energy is roughly what that swelling would take off the solution energy, and hasn't been taken off. A route's highest saddle includes the making of any vacancy, and so is its activation energy in equilibrium, along its easiest direction. Routes and sites that aren't listed aren't compared, and may be lower.", "known_errors": "These solution energies haven't been checked against measurements. Interstitials' barriers in compounds haven't been checked against measurements. In compounds, activation energies were on average 51% off the measured ones, and 9 of 10 were too high. That misses our mark for the values. In tests, a final mesh 1.6 times as dense moved 9 solution energies by 0.03 eV on average (0.9% of their size, and 0.06 eV at most). Cells of twice the size moved 15 solution energies by 0.05 eV on average (1.4% of their size, and 0.19 eV at most). VASP in our DFT code's place moved 9 solution energies by 0.01 eV on average (0.3% of their size, and 0.03 eV at most).", "host": {"name": "TiC", "structure": "rock salt", "space_group": "Fm-3m (225)", "r²SCAN lattice constants, Å": [4.328, 4.328, 4.328], "r²SCAN bulk modulus, GPa": 263, "supercell": "128 sites, at least 12.24 Å from their images", "formation energy, eV per atom": {"r²SCAN": -1.04, "PBEsol": -0.93, "RPBE": -0.88, "optB86b-vdW": -0.97}, "r²SCAN mean Bader charges, e": {"Ti": 1.79, "C": -1.79}, "r²SCAN chemical potentials, in eV from the pure elements'": {"Ti-rich (where C vacancies cost nothing)": {"Ti": -1.29, "C": -0.8}, "C-rich": {"Ti": -2.09, "C": 0.0}}}, "sites": {"on the Ti site": {"solution energy, eV": {"against pure Ti": {"r²SCAN": 5.67, "PBEsol": 5.64, "RPBE": 5.44, "optB86b-vdW": 5.65}, "Ti-rich (where C vacancies cost nothing)": {"r²SCAN": 4.38, "PBEsol": 4.46, "RPBE": 4.18, "optB86b-vdW": 4.57}, "C-rich": {"r²SCAN": 3.58, "PBEsol": 3.79, "RPBE": 3.68, "optB86b-vdW": 3.71}}, "agreement": "r²SCAN, PBEsol, RPBE and optB86b-vdW put its value against pure Ti from 5.44 to 5.67 eV, a spread of 4% of r²SCAN's value.", "in r²SCAN": {"guest's nearest atoms' distances, Å": {"C": [2.2, 2.2, 2.2, 2.2, 2.21, 2.21]}, "guest's Bader charge, e": 1.48, "guest's Bader volume, Å³": 8.5, "guest's moment, μB": 0.0, "relaxation volume, Å³": 1.3, "those distances in the perfect crystal, Å": {"C": [2.16, 2.16, 2.16, 2.16, 2.16, 2.16]}, "guest's distance from the site, Å": 0.0, "largest move of a host atom, Å": 0.04, "strain energy of the fixed cell, eV": 0.0, "atoms around the guest (x y z from it, Å)": "C 0.00 0.00 2.20; C -2.20 0.00 0.00; C 0.00 -2.20 0.00; C 0.00 2.20 0.00; C 0.00 0.00 -2.21; C 2.21 0.00 0.00; Ti -2.16 -2.16 0.00; Ti 0.00 2.16 2.16; Ti -2.16 0.00 2.16; Ti 2.16 0.00 2.16; Ti -2.16 0.00 -2.16; Ti 0.00 -2.16 2.16; Ti 2.16 2.16 0.00; Ti 0.00 -2.16 -2.16; Ti -2.16 2.16 0.00; Ti 2.16 -2.16 0.00; Ti 0.00 2.16 -2.16; Ti 2.16 0.00 -2.16"}}, "on the C site": {"solution energy, eV": {"against pure C": {"r²SCAN": 3.87, "PBEsol": 3.47, "RPBE": 3.58, "optB86b-vdW": 3.59}, "Ti-rich (where C vacancies cost nothing)": {"r²SCAN": 3.07, "PBEsol": 2.8, "RPBE": 3.08, "optB86b-vdW": 2.73}, "C-rich": {"r²SCAN": 3.87, "PBEsol": 3.47, "RPBE": 3.58, "optB86b-vdW": 3.59}}, "agreement": "r²SCAN, PBEsol, RPBE and optB86b-vdW put its value against pure C from 3.47 to 3.87 eV, a spread of 10% of r²SCAN's value.", "in r²SCAN": {"guest's nearest atoms' distances, Å": {"Ti": [2.38, 2.38, 2.38, 2.38, 2.38, 2.38], "C": [3.07, 3.07, 3.07, 3.07, 3.07, 3.07, 3.07, 3.07, 3.07, 3.07, 3.07, 3.07]}, "guest's Bader charge, e": -0.52, "guest's Bader volume, Å³": 15.3, "guest's moment, μB": 0.0, "relaxation volume, Å³": 11.8, "those distances in the perfect crystal, Å": {"Ti": [2.16, 2.16, 2.16, 2.16, 2.16, 2.16]}, "guest's distance from the site, Å": 0.0, "largest move of a host atom, Å": 0.22, "strain energy of the fixed cell, eV": 0.09, "atoms around the guest (x y z from it, Å)": "Ti -2.38 0.00 0.00; Ti 0.00 -2.38 0.00; Ti 0.00 0.00 2.38; Ti 0.00 0.00 -2.38; Ti 0.00 2.38 0.00; Ti 2.38 0.00 0.00; C -2.17 -2.17 0.00; C -2.17 0.00 -2.17; C 0.00 -2.17 -2.17; C 0.00 2.17 2.17; C 2.17 0.00 2.17; C 2.17 2.17 0.00; C 0.00 2.17 -2.17; C -2.17 0.00 2.17; C 0.00 -2.17 2.17; C 2.17 -2.17 0.00; C -2.17 2.17 0.00; C 2.17 0.00 -2.17"}}, "added, as an interstitial": {"solution energy, eV": {"r²SCAN": 6.28, "PBEsol": 5.79, "RPBE": 5.87, "optB86b-vdW": 6.02}, "agreement": "r²SCAN, PBEsol, RPBE and optB86b-vdW put it from 5.79 to 6.28 eV, a spread of 8% of r²SCAN's value.", "in r²SCAN": {"form": "The guest is on a site of C, 0.06 Å from its centre. An atom of C (2.0 Å from the guest) lies off the sites, 1.5 Å from an atom of C.", "guest's nearest atoms' distances, Å": {"C": [2.01], "Ti": [2.36, 2.36, 2.4, 2.41, 2.41, 2.46]}, "guest's Bader charge, e": -0.28, "guest's Bader volume, Å³": 14.0, "guest's moment, μB": 0.0, "relaxation volume, Å³": 18.7, "atoms around the guest (x y z from it, Å)": "C 1.01 -1.41 -1.01; Ti 0.01 0.05 2.36; Ti -2.36 0.05 -0.01; Ti 0.03 2.40 -0.03; Ti 2.41 0.11 -0.07; Ti 0.08 0.11 -2.41; Ti -0.19 -2.45 0.19; C 2.04 -2.08 -0.16; C 0.16 -2.08 -2.05; C -2.15 0.05 2.15; C -2.12 0.04 -2.19; C 2.19 0.04 2.12; C -2.20 -2.14 -0.01; C 0.01 -2.14 2.20; C 0.02 2.21 2.14; C -2.14 2.21 -0.03; C 0.04 2.22 -2.21; C 2.21 2.22 -0.04; C 2.30 0.11 -2.30", "strain energy of the fixed cell, eV": 0.22}}}, "compared": {"Ti-rich (where C vacancies cost nothing)": {"lowest of these sites": {"r²SCAN": "C site", "PBEsol": "C site", "RPBE": "C site", "optB86b-vdW": "C site"}, "each route's highest saddle over the guest on its lowest site, or in a pair with a vacancy where that lies lower, eV": {"as an interstitial": {"r²SCAN": 6.15, "PBEsol": 6.49, "RPBE": 5.97, "optB86b-vdW": 6.53}, "by C vacancies": {"r²SCAN": 2.68, "PBEsol": 2.67, "RPBE": 2.43, "optB86b-vdW": 2.71}}, "such a pair's depth under the lowest site, with its vacancy paid for and with no clusters, eV": {"on C sites": {"r²SCAN": 0.07, "PBEsol": 0.08, "RPBE": 0.08, "optB86b-vdW": 0.08}}, "lowest of these routes": {"r²SCAN": "by C vacancies", "PBEsol": "by C vacancies", "RPBE": "by C vacancies", "optB86b-vdW": "by C vacancies"}}, "C-rich": {"lowest of these sites": {"r²SCAN": "Ti site", "PBEsol": "C site", "RPBE": "C site", "optB86b-vdW": "C site"}, "each route's highest saddle over the guest on its lowest site, eV": {"as an interstitial": {"r²SCAN": 5.57, "PBEsol": 5.75, "RPBE": 5.39, "optB86b-vdW": 5.59}, "by C vacancies": {"r²SCAN": 3.7, "PBEsol": 3.26, "RPBE": 2.85, "optB86b-vdW": 3.5}}, "lowest of these routes": {"r²SCAN": "by C vacancies", "PBEsol": "by C vacancies", "RPBE": "by C vacancies", "optB86b-vdW": "by C vacancies"}}}, "run_times": ["r²SCAN relaxation of the perfect supercell, in our DFT code (128 atoms): 61 s on 16 vCPUs (AMD EPYC).", "r²SCAN single points at the full cutoff, on the fine mesh with a search for lower electronic states, and on the coarse mesh, in our DFT code (128 atoms): 355 s on 32 vCPUs (AMD EPYC).", "single points in PBEsol, RPBE, optB86b-vdW, in our DFT code (128 atoms): 114 s on 8 vCPUs (AMD EPYC).", "relaxations of a reference crystal or molecule in each functional, in our DFT code, 8 runs (2 to 8 atoms): 4 to 217 s each on 8 vCPUs (AMD EPYC, Intel Xeon).", "a search for single sites' forms with the learned potential PET-OMat-S 1.0, which only proposes structures, 2 runs (128 atoms): 68 to 81 s each on 4 vCPUs (AMD EPYC, Intel Xeon).", "r²SCAN relaxations of one site, in our DFT code, 2 runs (128 atoms): 76 to 80 s each on 8 vCPUs (AMD EPYC, Intel Xeon).", "r²SCAN single points at the full cutoff, on the fine mesh with a search for lower electronic states, and on the coarse mesh, in our DFT code, 5 runs (128 to 129 atoms): 28 to 43 s each on one H100.", "single points in PBEsol, RPBE, optB86b-vdW, in our DFT code, 3 runs (128 to 129 atoms): 12 to 23 s each on one H100.", "a search for forms and paths with the learned potential PET-OMat-S 1.0, which only proposes structures (129 atoms): 1,089 s on 8 vCPUs (Intel Xeon).", "a stretch of the search for the lowest path, which is many r²SCAN relaxations and elastic bands, in our DFT code (129 atoms): 93 s on one H100."]}